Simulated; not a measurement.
{"formula": "ZrTa2N4", "space_group": "Cmcm", "property": "Bader charges", "method": {"name": "r²SCAN, with Bader's analysis of the density", "program": "our DFT code", "known_error": "In our tests on over 100 crystals, our DFT code's and VASP's mean charges of an element differed by 0.01 e in the median, and by about 0.3 e at most, in perchlorates, where our DFT code's match a calculation with all the electrons."}, "notes": ["Sites are numbered by element in the order of the structure's list, and are given only where an element's atoms differ by 0.05 e or more.", "A Bader charge is not an oxidation state: in a salt it's usually smaller, and in an alloy it also counts how the atoms share the space.", "Our own script averages the atoms' charges, and gives any maximum of the density on a bond between two like atoms of a non-metal or metalloid to those atoms.", "Electrons between the atoms, as in an electride, count as an atom's unless the density has a maximum there.", "The values leave out spin–orbit coupling."], "values": {"mean_charges_e": {"Zr": 2.27, "Ta": 2.36, "N": -1.75}, "charges_of_unlike_sites_e": {"N1": -1.77, "N2": -1.69, "N3": -1.77}, "mean_basin_volumes_Å3": {"Zr": 10.7, "Ta": 10.2, "N": 11.8}}, "structure": {"cell": {"a": 3.027, "b": 10.075, "c": 10.265}, "sites": [["Zr", "4c", 0, 0.1244, 0.25], ["Ta", "8f", 0, 0.3717, 0.0717], ["N", "4a", 0, 0, 0], ["N", "4c", 0, 0.4628, 0.25], ["N", "8f", 0, 0.2738, 0.6183]], "relaxed_in": "r²SCAN", "starting_structure": "a calculated one from the Alexandria database"}, "ground_state": {"method": "r²SCAN", "program": "our DFT code", "energy_above_hull_meV_per_atom": 35, "magnetic_order": "none"}, "run_times": {"this_property": ["Our DFT code, r²SCAN single point with Bader charges (14 atoms, 640 k-points): 11 s on 16 vCPUs (AMD EPYC)."]}}